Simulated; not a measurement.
{"formula": "K3Cu(CN)4", "space_group": "R3c", "property": "dielectric response", "method": {"name": "r²SCAN perturbation theory, at 0 K", "program": "dft", "known_error": "In our tests against measurements, in r²SCAN, electronic permittivities under 5, in transition metals' compounds, were typically 10% off (4 crystals), and static ones under 20 were 4% off (85, mostly measured at room temperature)."}, "notes": ["Our six compounds of Cu had electronic permittivities 15 to 38% too high.", "The indices and the reflectance, at normal incidence, hold well below the gap and above the vibrations, and the polarisability is by Clausius and Mossotti's relation. A single permittivity is a mean over directions, and the single index and the reflectance follow from the mean electronic permittivity. The principal indices are listed lowest first, and the birefringence is their spread.", "Tensors have x along a and y in the plane of a and b, and a Born tensor is that of the atom at its site's listed position, with a row for each direction of the field. An element's sites are numbered in the structure's order.", "The listed frequencies are harmonic, at Γ and transverse, with each degenerate set given once. Stability away from Γ wasn't calculated.", "The static permittivity is for a cell that keeps its shape, so it leaves out any part from a piezoelectric strain.", "The remaining notes are on the crystal's structure and ground state.", "The gap in r²SCAN is typically 20 to 30% too narrow, by our tests."], "structure": {"cell": {"a": 9.64, "c": 17.042}, "sites": [["K", "18b", 0.044, 0.4275, 0], ["Cu", "6a", 0, 0, 0.0567], ["C", "6a", 0, 0, 0.1712], ["C", "18b", 0.0171, 0.1971, 0.5198], ["N", "6a", 0, 0, 0.2399], ["N", "18b", 0.0107, 0.3803, 0.1684]], "relaxed_in": "r²SCAN", "starting_structure": "a calculated one from the Materials Project"}, "values": {"static_permittivity": 5.96, "electronic_permittivity": 2.49, "ionic_permittivity": 3.47, "refractive_index": 1.58, "principal_refractive_indices": [1.571, 1.58, 1.58], "birefringence": 0.009, "reflectance_below_the_gap": 0.05, "electronic_polarisability_Å3_per_formula_unit": 18.1, "static_permittivity_tensor": [[6.52, 0, 0], [0, 6.52, 0], [0, 0, 4.84]], "electronic_permittivity_tensor": [[2.5, 0, 0], [0, 2.5, 0], [0, 0, 2.47]], "born_charges_e": [{"site": "K", "mean": 1.19, "tensor": [[1.17, -0.09, 0.15], [-0.16, 1.2, 0.04], [0.04, -0.06, 1.19]]}, {"site": "Cu", "mean": -0.45, "tensor": [[-0.49, -0.02, 0], [0.02, -0.49, 0], [0, 0, -0.38]]}, {"site": "C1", "mean": 0.24, "tensor": [[-0.23, -0.01, 0], [0.01, -0.23, 0], [0, 0, 1.18]]}, {"site": "C2", "mean": 0.3, "tensor": [[0, -0.55, 0.18], [-0.52, 1.0, -0.37], [0.19, -0.43, -0.1]]}, {"site": "N1", "mean": -1.06, "tensor": [[-0.67, -0.08, 0], [0.08, -0.67, 0], [0, 0, -1.83]]}, {"site": "N2", "mean": -1.06, "tensor": [[-1.05, -0.55, -0.23], [-0.63, -1.39, -0.25], [-0.31, -0.31, -0.75]]}], "infrared_active_frequencies_cm-1": [48, 61, 66, 72, 77, 94, 100, 103, 109, 122, 131, 138, 140, 147, 154, 173, 183, 191, 254, 263, 265, 325, 343, 344, 359, 401, 403, 403, 412, 412, 2110, 2113, 2115, 2143], "permittivity_that_each_adds": [0.65, 0.0, 0.27, 0.63, 0.02, 0.02, 0.09, 0.07, 0.34, 0.0, 0.13, 0.45, 0.13, 0.02, 0.01, 0.22, 0.34, 0.04, 0.0, 0.0, 0.0, 0.01, 0.0, 0.0, 0.0, 0.0, 0.0, 0.0, 0.0, 0.0, 0.01, 0.01, 0.0, 0.0], "other_optical_frequencies_cm-1": [60, 87, 108, 125, 152, 185, 255, 325, 359, 402, 2111, 2144], "highest_polar_longitudinal_frequency_cm-1": 2143}, "measured": ["Measured: highest zone-centre phonon 2094 cm⁻¹ (polarized infrared spectroscopy).", "Measured: refractive index 1.5215 (at 589 nm, 298 K)."], "ground_state": {"method": "r²SCAN", "program": "dft", "energy_above_hull_meV_per_atom": 44, "magnetic_order": "none"}, "notes_on_the_results": {"notes": ["Of the 3.47 that the ions add to the mean permittivity, 0.65 comes from the vibration at 48 cm⁻¹ (kinetic energy 65% K, 15% Cu and 12% N), 0.63 from that at 72 cm⁻¹ (77% K and 11% Cu) and 0.45 from that at 138 cm⁻¹ (63% K and 20% N). The polar vibrations' mean frequency, weighted by what each adds and taken over inverse squares, is 78 cm⁻¹.", "The lowest optical vibration's kinetic energy is 65% K, 15% Cu and 12% N, and the highest one's 55% C and 45% N."]}, "run_times": {"this_property": ["r²SCAN DFPT Γ-point phonons, permittivity and Born charges with their ground state (24 atoms, 3×3×3 k-mesh, further k-points of its own for the field's response): 51 s on 16 vCPUs (AMD EPYC)."]}}